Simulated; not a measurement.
{"formula": "KSc(SO4)2", "space_group": "P-3m1", "property": "band gap", "method": {"name": "HSE06, without phonons or spin–orbit coupling, but for the values that name the coupling", "program": "dft"}, "values": {"band_gap_eV": 6.12, "gap_type": "indirect", "valence_top_at": "M", "conduction_bottom_at": "Γ", "least_direct_gap_eV": 6.19, "least_direct_gap_at": "Γ", "band_gap_with_spin_orbit_eV": 6.11}, "structure": {"cell": {"a": 5.244, "c": 7.539}, "sites": [["K", "1a", 0, 0, 0], ["Sc", "1b", 0, 0, 0.5], ["S", "2d", "1/3", "2/3", 0.2626], ["O", "2d", "1/3", "2/3", 0.0712], ["O", "6i", 0.1805, 0.8195, 0.3323]], "relaxed_in": "r²SCAN", "starting_structure": "a calculated one from the Materials Cloud three-dimensional crystals database, as copied in the data set Massive Atomic Diversity"}, "ground_state": {"method": "r²SCAN", "program": "dft", "energy_above_hull_meV_per_atom": 13, "band_gap_eV": 4.69, "magnetic_order": "none"}, "notes_on_the_results": {"notes": ["The gap with spin–orbit coupling is HSE06's, less the 0.01 eV that the coupling takes from the gap in r²SCAN on this structure.", "The remaining notes are on the crystal's structure and ground state.", "The crystal lies 13 meV per atom above another structure of this formula, one from the Materials Project in space group C2/m."], "on_the_method": {"known_error": "In our tests on 19 crystals other than halides to which it gave over 6 eV, HSE06 missed the measured gap, mostly an edge of absorption, by 0.65 eV on average, and was usually too narrow."}}, "run_times": {"this_property": ["HSE06 single point with band energies (12 atoms, 36 k-points, bands at 3 k-points): 11 s on 16 vCPUs (AMD EPYC).", "r²SCAN+SOC single point with band energies (12 atoms, 75 k-points, with a search for the band edges over many further k-points): 9 s on 16 vCPUs (AMD EPYC).", "Together these used 5.3 vCPU-minutes.", "Of these, the runs added for a study of the band edges with spin–orbit coupling (methods run: r²SCAN+SOC) used 2.4 vCPU-minutes.", "A calculation may also rest on runs that weren't added for it."]}}